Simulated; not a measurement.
{"formula": "YCuZnAl", "space_group": "F-43m", "property": "plasma frequency and Fermi velocity", "method": {"name": "r²SCAN", "program": "The DFT code and BoltzTraP2 26.3.1", "known_error": "In our tests on 28 metals, its plasma frequencies missed the measured ones by 13% in the median and were mostly too high, most of all in the magnets Fe and FeSn, at 1.7 and 2.6 times the measured."}, "notes": ["BoltzTraP2 interpolated the bands from 256 irreducible k-points. The sums over the Fermi surface are at 300 K, without spin–orbit coupling. The plasma frequency is Drude's, unscreened. All electrons are taken to have one mean free path λ, which isn't calculated. Correlations that make electrons heavier are left out."], "structure": {"cell": {"a": 6.501}, "sites": [["Y", "4a", 0, 0, 0], ["Cu", "4c", 0.25, 0.25, 0.25], ["Zn", "4d", 0.75, 0.75, 0.75], ["Al", "4b", 0.5, 0.5, 0.5]], "relaxed_in": "r²SCAN", "starting_structure": "a calculated one from the Open Quantum Materials Database"}, "values": {"plasma_frequency_eV": 5.94, "rms_fermi_velocity_1e5_m_per_s": 9.49, "resistivity_times_mean_free_path_1e-16_ohm_m2": 13.2}, "ground_state": {"method": "r²SCAN", "program": "dft", "energy_above_hull_meV_per_atom": 98, "magnetic_order": "none"}, "notes_on_the_results": {"notes": ["On their own k-mesh, these sums have 0.26 states per eV and atom at the Fermi level."]}, "run_times": {"this_property": ["r²SCAN single point with band energies, 5 runs (4 atoms, 9×9×9 k-mesh): from 10 s to 20 s (both of those: bands at 320 k-points) on 4 vCPUs, summing to 66 s.", "BoltzTraP2, band interpolation and Boltzmann transport, 3 runs (4 atoms, 1 band): from 7 s (45 irreducible k-points) to 8 s (104 irreducible k-points) on 4 vCPUs (AMD EPYC), summing to 22 s.", "Together these used 5.9 vCPU-minutes."]}}